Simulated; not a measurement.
{"formula": "Ba3Ca2Sb3", "space_group": "P6_3/mcm", "property": "refractive index and optical absorption", "method": {"name": "r²SCAN+rVV10 by independent particles, moved to HSE06's gap, without excitons, local fields, phonons or spin–orbit coupling", "program": "dft", "known_error": "Our tests don't cover a spectrum that fails its checks."}, "notes": ["In a magnet one shift for all transitions is crude, and those within an ion's own shell, which colour many such crystals, are missing. If p, d or f levels of Sb form a band edge, spin–orbit coupling mixes them, which can brighten a weak or forbidden transition, though not one that parity forbids, and can shrink the spread between polarisations.", "The remaining notes are on the crystal's structure and ground state.", "r²SCAN+rVV10 can choose the wrong magnetic order, or give one to a crystal that really has none."], "caution": "Some of these results are doubtful; see the notes after them.", "values": {"refractive_index_at_589_nm": null, "onset_of_direct_absorption_at_1_per_μm_eV": null}, "structure": {"cell": {"a": 9.721, "c": 7.27}, "sites": [["Ba", "6g", 0.2544, 0, 0.25], ["Ca", "4d", "1/3", "2/3", 0], ["Sb", "6g", 0.6041, 0, 0.25]], "relaxed_in": "r²SCAN+rVV10", "starting_structure": "a calculated one from the Alexandria database"}, "ground_state": {"method": "r²SCAN+rVV10", "program": "dft", "energy_above_hull_meV_per_atom": 65, "magnetic_order": "ferromagnetic", "kind_of_order_is_decided_in_this_method": false}, "notes_on_the_results": {"notes": ["The unshifted direct gap is under 0.15 eV. The dipoles grow as one over that gap, and a shift doesn't shrink them, so the absorption near the edge can be far too high. So none of the figures in these notes is given as a value.", "Optical spectrum by independent particles, in the DFT code with r²SCAN+rVV10, without excitons, local fields, phonons or spin–orbit coupling. Every transition is moved up by 0.07 eV, which makes the least direct gap 0.17 eV, as in HSE06. That is also its band gap, to within 0.02 eV.", "The transition across r²SCAN+rVV10's least direct gap, at Γ, is forbidden or nearly so: its Kane energy 2|p|²/m is under 0.01 eV. The first one at that point whose mean Kane energy is 1 eV or more lies 0.44 eV higher.", "Averaged over polarisations, absorption reaches 1 per μm (10⁴ cm⁻¹) at 0.84 eV, which is 0.68 eV above the band gap of 0.15 eV, and 10 per μm at 1.73 eV. At 589 nm (2.10 eV) it is 22 per μm. Direct absorption that is under 1 per μm, but can still matter in a thick piece, begins at the least direct gap of 0.17 eV.", "Some polarisation reaches 1 per μm at 0.63 eV, and at 0.86 eV all of them do, a spread of 0.22 eV. By axis, it is first reached at 0.86 eV across c and 0.63 eV along c.", "Up to 7 eV, the mean ε₂, smoothed by 0.1 eV, has a peak of 15 at 3.0 eV.", "With the ions held, the mean permittivity is 11.17 in the static limit, for a long-wave index of 3.34 and a birefringence of 0.122. At 589 nm the mean refractive index is 3.96 (4.09 across c and 3.69 along c), with a birefringence of 0.404. That photon's energy lies above the direct gap, so the index there is the real part of a complex one, and can change fast with the wavelength. The mean index doesn't rise from 656 nm to 486, where it is 3.95 and 3.59, so it has no Abbe number.", "Sunlight (AM1.5G) offers 69.0 mA/cm² above the band gap of 0.15 eV, of which a film 500 nm thick on a mirror, with no reflection at its front, absorbs 56.7. With only the radiative loss of a perfect absorber with that gap, the film's efficiency would be 0.4%.", "The remaining notes are on the crystal's structure and ground state.", "The magnetic order is undecided, since a rougher run with opposed spins, which are slight within the atomic spheres, ended near or below parallel spins and wasn't followed up. DFT often gives a metal weak moments that the real one lacks, so this one's may not be real.", "In r²SCAN+rVV10, a gap as narrow as this crystal's is often half the real one, or less."]}, "run_times": {"this_property": ["HSE06 single point with band energies, 3 runs (16 atoms, 3×3×3 k-mesh, spin-polarised): from 89 s (bands at 3 k-points) to 3.0 min (bands at 5 k-points) on 16 vCPUs (Intel Xeon), summing to 6.6 min.", "r²SCAN+rVV10 single point with independent-particle optics (16 atoms, 175 k-points, 247 bands, k·p interpolation between the k-points, spin-polarised): 1.7 min on 16 vCPUs (AMD EPYC).", "r²SCAN+rVV10 single point with independent-particle optics (16 atoms, 175 k-points, 1 k-point for the optics, 72 empty bands, spin-polarised): 31 s on 16 vCPUs (AMD EPYC).", "Together these used 2.4 vCPU-hours."]}}